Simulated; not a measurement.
{"formula": "Cr2NiPd9", "space_group": "P4/mmm", "property": "plasma frequency and Fermi velocity", "method": {"name": "r²SCAN", "program": "The DFT code and BoltzTraP2 26.3.1", "known_error": "In our tests on 28 metals, its plasma frequencies missed the measured ones by 13% in the median and were mostly too high, most of all in the magnets Fe and FeSn, at 1.7 and 2.6 times the measured."}, "notes": ["These are the figures of the magnetic order that is given, and can change much with that order.", "The remaining notes are on the crystal's structure and ground state.", "r²SCAN puts the magnetic metals Cr, Fe and Co too low in energy beside many of their compounds, so one that has been made can seem unstable, most of all where that element is among its competing phases.", "r²SCAN can give a metal moments that are too large, or that the real one lacks, and can choose the wrong order."], "caution": "Some of these results are doubtful; see the notes after them.", "structure": {"cell": {"a": 3.871, "c": 11.603}, "sites": [["Cr", "2g", 0, 0, 0.3305], ["Ni", "1a", 0, 0, 0], ["Pd", "1c", 0.5, 0.5, 0], ["Pd", "2e", 0, 0.5, 0.5], ["Pd", "2h", 0.5, 0.5, 0.3314], ["Pd", "4i", 0, 0.5, 0.1629]], "relaxed_in": "r²SCAN", "starting_structure": "a calculated one from the Alexandria database"}, "values": {"plasma_frequency_eV": null, "rms_fermi_velocity_1e5_m_per_s": null, "resistivity_times_mean_free_path_1e-16_ohm_m2": null}, "ground_state": {"method": "r²SCAN", "program": "dft", "energy_above_hull_meV_per_atom": 21, "magnetic_order": "antiferromagnetic"}, "notes_on_the_results": {"notes": ["The sums over the Fermi surface are at 300 K, without spin–orbit coupling. The plasma frequency is Drude's, unscreened. All electrons are taken to have one mean free path λ, which isn't calculated. Correlations that make electrons heavier are left out. The figures below failed a check, so they are only a guide, and aren't given as values.", "The plasma frequency is 4.00 eV in the ab plane and 3.68 along c, with a root mean square of 3.90. The root-mean-square velocity is 2.45 × 10⁵ m/s. On their own k-mesh, these sums have 1.40 states per eV and atom at the Fermi level.", "The resistivity times λ is 8.84 × 10⁻¹⁶ Ω m² in the ab plane and 10.7 along c, with a harmonic mean of 9.39.", "These figures aren't quite converged: between the two densest k-meshes that were used, the lowest, the middle and the highest plasma frequency differ by 0.11, 0.14 and 0.14 eV, and their root mean square by 3%.", "These figures fail our check of the slopes at some points, where the interpolated ones are about 9% too shallow."]}, "run_times": {"this_property": ["r²SCAN single point with band energies, 78 runs (24 atoms, 243 k-points, spin-polarised): from 53 s (bands at 30 k-points) to 2.9 min (bands at 184 k-points) on 16 vCPUs, summing to 2.4 h.", "BoltzTraP2, band interpolation and Boltzmann transport, 6 runs (24 atoms): from 6 s (42 bands, 30 irreducible k-points) to 1.8 min (46 bands, 2,669 irreducible k-points) on 4 vCPUs (AMD EPYC), summing to 2.8 min.", "BoltzTraP2, band interpolation and Boltzmann transport (24 atoms, 46 bands, 7,560 irreducible k-points): 6.8 min on 32 vCPUs (AMD EPYC).", "Together these used 42 vCPU-hours."]}}